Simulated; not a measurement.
{"series": "Binding of C₆H₁₂NO₄⁻, to give M(II) with 1 × bicinate, at a net charge of +1", "what_changes": "the element M", "about": "These values are gathered from the members' own records, and the series may have further members that aren't given here. A pair of members is compared in the methods that have both. The methods disagree on it if two put it in opposite orders, each by more than any stated margin, and it's otherwise too close to tell if one is within that margin. Signs are counted likewise. A percentage is null where the mean size is within the margin. Agreement between methods doesn't show that they're right.", "quantities": [{"quantity": "log₁₀ K of binding, with 12 outer waters", "methods_and_checks": ["Single points in def2-TZVPD and SMD water, with any CCSD(T) in a local approximation (DLPNO) and near its basis limit, on B3LYP-D4's structures and vibrations of the lowest forms that a learned potential proposed, at 25 °C. Any CCSD(T) has ωB97M-V's outer waters. All methods share their arrangements, which scatter by about 6 kJ/mol a solute, so small differences between members may be chance. Against 553 binding constants that were measured, or follow from measured constants, ωB97M-V's values with 12 outer waters were 2.5 powers of ten off on average (50% of their mean size), with a mean error of +1.8. The other methods' average misses were: PBE0-D3(BJ) 3.3, r²SCAN-D4 2.9, CCSD(T) 2.5 (on 131). Between like-charged cases that differ only in the ion or the ligand, the 2741 changes were off by 67% of their measured mean size, and 92% of the 1754 of a power of ten or more had the right sign. Within one oxidation state, the 2708 changes were off by 67% of their measured mean size, and 92% of the 1736 of a power of ten or more had the right sign. The check of ωB97M-V, whose marks were 2 powers of ten, 50% and 85%, was missed."], "members": [{"member": "Co", "note": "[Co(H₂O)₆]²⁺ + C₆H₁₂NO₄⁻ ⇌ [Co(C₆H₁₂NO₄)(H₂O)₂]⁺ + 4 H₂O.", "ωB97M-V": 10.9, "PBE0-D3(BJ)": 13.5, "r²SCAN-D4": 12.3}, {"member": "Ni", "note": "[Ni(H₂O)₆]²⁺ + C₆H₁₂NO₄⁻ ⇌ [Ni(C₆H₁₂NO₄)(H₂O)₂]⁺ + 4 H₂O.", "ωB97M-V": 11.1, "PBE0-D3(BJ)": 12.4, "r²SCAN-D4": 12.0}, {"member": "Cu", "note": "[Cu(H₂O)₆]²⁺ + C₆H₁₂NO₄⁻ ⇌ [Cu(C₆H₁₂NO₄)(H₂O)₂]⁺ + 4 H₂O.", "ωB97M-V": 14.3, "PBE0-D3(BJ)": 16.5, "r²SCAN-D4": 16.3}, {"member": "Zn", "note": "[Zn(H₂O)₆]²⁺ + C₆H₁₂NO₄⁻ ⇌ [Zn(C₆H₁₂NO₄)(H₂O)₂]⁺ + 4 H₂O.", "ωB97M-V": 10.0, "PBE0-D3(BJ)": 12.2, "r²SCAN-D4": 10.5}], "agreement": {"margin": 0.5, "all methods": {"on_each_member's_sign": {"agree": 4, "disagree": 0}, "on_each_pair's_order": {"agree": 4, "disagree": 0, "too_close_to_tell": 2}}, "PBE0-D3(BJ) against ωB97M-V": {"on_each_member's_sign": {"agree": 4, "disagree": 0}, "on_each_pair's_order": {"agree": 4, "disagree": 0, "too_close_to_tell": 2}, "mean_difference": 2.07, "mean_absolute_difference_as_percent_of_the_mean_size": 17.9, "mean_absolute_difference_in_changes_between_members_as_percent_of_their_mean_size": 29.8}, "r²SCAN-D4 against ωB97M-V": {"on_each_member's_sign": {"agree": 4, "disagree": 0}, "on_each_pair's_order": {"agree": 5, "disagree": 0, "too_close_to_tell": 1}, "mean_difference": 1.2, "mean_absolute_difference_as_percent_of_the_mean_size": 10.4, "mean_absolute_difference_in_changes_between_members_as_percent_of_their_mean_size": 38.2}}}, {"quantity": "log₁₀ K of binding, with no outer waters", "methods_and_checks": ["Single points in def2-TZVPD and SMD water, with any CCSD(T) in a local approximation (DLPNO) and near its basis limit, on B3LYP-D4's structures and vibrations of the lowest forms that a learned potential proposed, at 25 °C. Each species' form was chosen by ωB97M-V, allowing for outer waters, and so needn't be its lowest without them, or in another method. Against 553 binding constants that were measured, or follow from measured constants, ωB97M-V's values with no outer waters were 9.3 powers of ten off on average (185% of their mean size), with a mean error of +9.3. The other methods' average misses were: PBE0-D3(BJ) 10.0, r²SCAN-D4 10.1, LC-ωPBE-D3(BJ) 10.4, CCSD(T) 9.1 (on 188). Between like-charged cases that differ only in the ion or the ligand, the 2741 changes were off by 121% of their measured mean size, and 93% of the 1754 of a power of ten or more had the right sign. Within one oxidation state, the 2708 changes were off by 120% of their measured mean size, and 93% of the 1736 of a power of ten or more had the right sign. The check of ωB97M-V, whose marks were 2 powers of ten, 50% and 85%, was missed."], "members": [{"member": "Co", "note": "[Co(H₂O)₆]²⁺ + C₆H₁₂NO₄⁻ ⇌ [Co(C₆H₁₂NO₄)(H₂O)₂]⁺ + 4 H₂O.", "ωB97M-V": 17.6, "PBE0-D3(BJ)": 17.3, "r²SCAN-D4": 16.7, "LC-ωPBE-D3(BJ)": 20.1}, {"member": "Ni", "note": "[Ni(H₂O)₆]²⁺ + C₆H₁₂NO₄⁻ ⇌ [Ni(C₆H₁₂NO₄)(H₂O)₂]⁺ + 4 H₂O.", "ωB97M-V": 18.8, "PBE0-D3(BJ)": 18.2, "r²SCAN-D4": 18.0, "LC-ωPBE-D3(BJ)": 21.3}, {"member": "Cu", "note": "[Cu(H₂O)₆]²⁺ + C₆H₁₂NO₄⁻ ⇌ [Cu(C₆H₁₂NO₄)(H₂O)₂]⁺ + 4 H₂O.", "ωB97M-V": 22.6, "PBE0-D3(BJ)": 22.8, "r²SCAN-D4": 23.4, "LC-ωPBE-D3(BJ)": 25.9}, {"member": "Zn", "note": "[Zn(H₂O)₆]²⁺ + C₆H₁₂NO₄⁻ ⇌ [Zn(C₆H₁₂NO₄)(H₂O)₂]⁺ + 4 H₂O.", "ωB97M-V": 17.4, "PBE0-D3(BJ)": 17.0, "r²SCAN-D4": 15.7, "LC-ωPBE-D3(BJ)": 19.8}], "agreement": {"margin": 0.5, "all methods": {"on_each_member's_sign": {"agree": 4, "disagree": 0}, "on_each_pair's_order": {"agree": 5, "disagree": 0, "too_close_to_tell": 1}}, "PBE0-D3(BJ) against ωB97M-V": {"on_each_member's_sign": {"agree": 4, "disagree": 0}, "on_each_pair's_order": {"agree": 5, "disagree": 0, "too_close_to_tell": 1}, "mean_difference": -0.275, "mean_absolute_difference_as_percent_of_the_mean_size": 2.0, "mean_absolute_difference_in_changes_between_members_as_percent_of_their_mean_size": 14.9}, "r²SCAN-D4 against ωB97M-V": {"on_each_member's_sign": {"agree": 4, "disagree": 0}, "on_each_pair's_order": {"agree": 5, "disagree": 0, "too_close_to_tell": 1}, "mean_difference": -0.65, "mean_absolute_difference_as_percent_of_the_mean_size": 5.5, "mean_absolute_difference_in_changes_between_members_as_percent_of_their_mean_size": 45.2}, "LC-ωPBE-D3(BJ) against ωB97M-V": {"on_each_member's_sign": {"agree": 4, "disagree": 0}, "on_each_pair's_order": {"agree": 5, "disagree": 0, "too_close_to_tell": 1}, "mean_difference": 2.67, "mean_absolute_difference_as_percent_of_the_mean_size": 14.0, "mean_absolute_difference_in_changes_between_members_as_percent_of_their_mean_size": 16.1}}}, {"quantity": "the product's shortest bond from the centre to that ligand, in Å", "methods_and_checks": ["B3LYP-D4 in C-PCM water, with no outer waters. Each species' form was chosen by ωB97M-V, allowing for outer waters, and so needn't be its lowest without them, or in another method."], "members": [{"member": "Co", "note": "In [Co(C₆H₁₂NO₄)(H₂O)₂]⁺.", "B3LYP-D4": 2.023}, {"member": "Ni", "note": "In [Ni(C₆H₁₂NO₄)(H₂O)₂]⁺.", "B3LYP-D4": 2.013}, {"member": "Cu", "note": "In [Cu(C₆H₁₂NO₄)(H₂O)₂]⁺.", "B3LYP-D4": 1.949}, {"member": "Zn", "note": "In [Zn(C₆H₁₂NO₄)(H₂O)₂]⁺.", "B3LYP-D4": 2.047}]}]}